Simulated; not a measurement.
{"fragment": "CH3", "formula": "CH3", "face": "CoAl(110)", "about": "Part of a network of reactions for the thermal atomic layer deposition of CoAl on itself. The slab was cut from the crystal at rev-vdW-DF2's lattice (a = 2.839 Å), and is 6.2 Å thick, with its lowest 50% of atoms held and Al and Co outermost. It's the face that NiAl and RhAl have lowest in rev-vdW-DF2, and its surface energy is 5% above that of CoAl's own lowest, (210), at the middle of the film's range of chemical potentials. In rev-vdW-DF2's tests of this slab with Cl, CO and an adatom, a finer k-mesh than the energies' moved an energy of adsorption by up to 0.02 eV (0.8%), a wider cell (where the site was the same) by 0.006 eV (0.3%), and more held layers by 0.04 eV (1.9%), where the percentages are of those energies' mean size. The clean slab has no moment in rev-vdW-DF2, but r²SCAN+rVV10 has a magnetic state that is 41 meV an atom lower, which isn't used.", "method": "Plane-wave PAW DFT. rev-vdW-DF2 made the structures and vibrations, from starts that learned potentials proposed, and r²SCAN+rVV10, optB88-vdW and RPBE are single points on those structures. optB88-vdW is close kin to rev-vdW-DF2, so their agreement shows little, and RPBE has no dispersion, so it binds large fragments too weakly. A star marks what is adsorbed. Each fragment is alone in its cell on a clean face, where a film that grows is crowded and rough. Energies are electronic, with no zero-point energy unless they say so. The slab is Al32Co32, with its lowest 32 atoms held, in a cell of 0.91 nm² by 22.5 Å, with a dipole correction. Its k-mesh is 2×2 shifted for structures and 3×3 shifted for energies, which are extrapolated from a Gaussian smearing of 0.2 eV. Each energy had a search for lower electronic states. rev-vdW-DF2's also tested for a magnet, and the other methods have spin only where it found one. Free molecules and solids were relaxed in rev-vdW-DF2 too, in cells and meshes of their own, and each method has one cutoff for them and the slab. Atoms count as bonded within 1.22 times the sum of their covalent radii plus 0.1 Å, and hollows of different stacking aren't told apart. Wavenumbers are with the slab held still, so by the reduced mass the stretch of a bond to one of its atoms is too low, by up to about half where that atom is much the lighter.", "search": "The learned potential PET-MAD relaxed 32 starts, which were made by docking it at random sites. It then tried 16 changes to the lowest. Another learned potential relaxed 96 more starts. DFT relaxed 2 of the proposed structures.", "known_errors": ["Against 9 binding energies of H, O and small molecules on Ru, Rh and Ir, derived from measurements, the mean absolute error was 0.33 eV (29% of the mean size) in rev-vdW-DF2, 0.49 (43%) in r²SCAN+rVV10, 0.33 (29%) in optB88-vdW and 0.29 (25%) in RPBE. In rev-vdW-DF2, all of them were too strong. RPBE's error is mostly that of NH₃ and two alkanes, which it binds too weakly or not at all. In rev-vdW-DF2, 7 differences between them of over 0.2 eV (0.61 on average) were 25% off, and 100% had the right sign. So rev-vdW-DF2 missed our pass mark (0.2 eV and 25%, with differences under 50% off and 85% right in sign). Trends between faces are barely tested. No measured case had a halogen, a precursor or a large ligand, or was on Mo or a compound.", "A random 75 early fragments were searched again, about three times as hard and from another seed. In rev-vdW-DF2 that found a state over 0.1 eV lower (3% of a mean formation energy) in 6 of them, by at most 0.8 eV. The larger ones among them had had about 50 to 65 starts on PET-MAD, where later ones have 112."], "adsorption_energy_eV": {"reaction": "CH3(g) → CH3*", "unpaired_electrons_in_the_gas": 1, "rev-vdW-DF2": -2.3, "r²SCAN+rVV10": -2.32, "optB88-vdW": -2.18, "RPBE": -1.69, "range": "0.63 eV, 30% of their mean size (0.14 eV without RPBE)", "signs": "agree"}, "formation_energy_eV": {"reaction": "CH4(g) → CH3* + 0.5 H2(g)", "rev-vdW-DF2": 0.16, "r²SCAN+rVV10": 0.03, "optB88-vdW": 0.24, "RPBE": 0.68, "range": "0.65 eV, 234% of their mean size (0.21 eV without RPBE)", "signs": "too near zero to tell"}, "desorption": {"about": "Whole, by detailed balance with an ideal gas, assuming that every collision sticks with no barrier, on 15 sites a nm². It may react sooner. The adsorbate's atoms vibrate harmonically on a rigid slab, with imaginary modes and those under 50 cm⁻¹ raised to that, which understates the entropy of what is loosely bound.", "°C": [200, 300, 400], "rev-vdW-DF2_zero_point_change_on_adsorbing_eV": 0.1, "free_energy_of_adsorption_at_10_Pa_eV": {"rev-vdW-DF2": [-1.08, -0.83, -0.59], "r²SCAN+rVV10": [-1.09, -0.85, -0.6], "optB88-vdW": [-0.95, -0.71, -0.46], "RPBE": [-0.47, -0.22, 0.02]}, "log10_rate_constant_per_s": {"rev-vdW-DF2": [-7.1, -3.0, -0.2], "r²SCAN+rVV10": [-7.3, -3.2, -0.3], "optB88-vdW": [-5.8, -1.9, 0.8], "RPBE": [-0.7, 2.3, 4.4], "range": [6.6, 5.5, 4.7], "range_without_RPBE": [1.5, 1.3, 1.1]}}, "in_rev-vdW-DF2": {"bonded": "C to 1 Al and 2 Co", "bonds_to_the_slab_Å": {"C1–Co(s)": [2.16, 2.16], "C1–Al(s)": [2.19]}, "own_bonds_Å": {"C1–H2": 1.12, "C1–H3": 1.11, "C1–H4": 1.12}, "bader_charge_e": -0.58, "bader_charges_e": {"C1": -0.66, "H2": 0.03, "H3": 0.02, "H4": 0.03}, "work_function_eV": {"clean": 5.0, "with_it": 4.65}, "d_band_centre_of_the_bonded_atoms_when_clean_eV": -0.72, "largest_move_of_a_slab_atom_Å": 0.15, "wavenumbers_cm-1": "210 252 283 345 534 593 1172 1290 1335 2699 2730 2872", "poses_and_their_eV_above_it_on_the_structures_mesh": [["C to 1 Al and 2 Co", 0.0], ["C to 1 Co", 0.37]], "structure_Å": "C1 0.00 0.00 1.50; H2 0.99 0.40 1.85; H3 -0.76 0.54 2.11; H4 -0.04 -1.07 1.86; Al(s) -1.27 0.90 -0.04; Co(s) -0.30 -1.41 -0.11; Co(s) 1.23 0.75 -0.11"}, "run_times": ["a search for a fragment's poses with the learned potential PET-MAD (68 atoms): 111 s on 16 vCPUs (AMD EPYC).", "relaxations with a learned potential, and not DFT (68 atoms): 9 s on one shared H100.", "rev-vdW-DF2 relaxation of a slab, 3 runs (64 to 68 atoms): 17 to 52 s each on 16 vCPUs (AMD EPYC).", "rev-vdW-DF2 single point on a slab, with a search for lower electronic states, 3 runs (64 to 68 atoms): 11 to 375 s each on 16 vCPUs (AMD EPYC).", "r²SCAN+rVV10 single point on a slab, with a search for lower electronic states, 2 runs (64 to 68 atoms): 62 to 205 s each on 16 vCPUs (AMD EPYC, Intel Xeon).", "optB88-vdW single point on a slab, with a search for lower electronic states, 2 runs (64 to 68 atoms): 23 to 59 s each on 16 vCPUs (AMD EPYC).", "RPBE single point on a slab, with a search for lower electronic states, 2 runs (64 to 68 atoms): 15 to 30 s each on 16 vCPUs (AMD EPYC).", "rev-vdW-DF2 force constants of an adsorbate by finite differences in the DFT code (68 atoms): 485 s on 16 vCPUs (Intel Xeon)."]}